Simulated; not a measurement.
{"formula": "PdPtZn2", "space_group": "P4/mmm", "property": "plasma frequency and Fermi velocity", "method": {"name": "r²SCAN", "program": "The DFT code and BoltzTraP2 26.3.1", "known_error": "In our tests on 28 metals, its plasma frequencies missed the measured ones by 13% in the median and were mostly too high, most of all in the magnets Fe and FeSn, at 1.7 and 2.6 times the measured."}, "notes": ["BoltzTraP2 interpolated the bands from 324 irreducible k-points. The sums over the Fermi surface are at 300 K, without spin–orbit coupling. The plasma frequency is Drude's, unscreened. All electrons are taken to have one mean free path λ, which isn't calculated. Correlations that make electrons heavier are left out."], "caution": "The crystal's structure or ground state is in some doubt; see the notes after the results.", "structure": {"cell": {"a": 2.875, "c": 6.785}, "sites": [["Pd", "1a", 0, 0, 0], ["Pt", "1b", 0, 0, 0.5], ["Zn", "2h", 0.5, 0.5, 0.2484]], "relaxed_in": "r²SCAN", "starting_structure": "a calculated one from the Alexandria database"}, "values": {"plasma_frequency_eV": 7.39, "rms_fermi_velocity_1e5_m_per_s": 12.4, "resistivity_times_mean_free_path_1e-16_ohm_m2": 11.4, "lowest_plasma_frequency_eV": 6.49, "highest_plasma_frequency_eV": 8.92, "resistivity_times_mean_free_path_along_best_axis_1e-16_ohm_m2": 7.85, "resistivity_times_mean_free_path_along_worst_axis_1e-16_ohm_m2": 14.7}, "ground_state": {"method": "r²SCAN", "program": "dft", "energy_above_hull_meV_per_atom": 9, "magnetic_order": "none"}, "notes_on_the_results": {"notes": ["The plasma frequency is 6.49 eV in the ab plane and 8.92 along c, with a root mean square of 7.39. On their own k-mesh, these sums have 0.19 states per eV and atom at the Fermi level.", "The resistivity times λ is 14.7 × 10⁻¹⁶ Ω m² in the ab plane and 7.85 along c, with a harmonic mean of 11.4.", "The remaining notes are on the crystal's structure and ground state.", "The crystal lies 9 meV per atom above another structure of this formula, one from our own calculations in space group I4/mmm."]}, "run_times": {"this_property": ["r²SCAN single point with band energies, 3 runs (4 atoms, 768 k-points): from 9 s (bands at 135 k-points) to 10 s (bands at 320 k-points) on 4 vCPUs (AMD EPYC), summing to 29 s.", "BoltzTraP2, band interpolation and Boltzmann transport, 2 runs (4 atoms, 5 bands): 12 s (135 irreducible k-points) and 12 s (324 irreducible k-points) on 4 vCPUs (AMD EPYC).", "Together these used 3.5 vCPU-minutes."]}}